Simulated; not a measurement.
{"material": "amorphous C₇₈H₂₂ at 2.661 g/cm³", "nominal_atomic_percent": {"C": 78.0, "H": 22.0}, "how_its_cells_were_made": "Learned potentials (NEPs) cooled 6 melts of about 118 atoms (starting temperature 4000 K) at 8.8 to 35 K/ps, at the stated density. Of several coolings of each, the amorphous one of lowest energy was annealed by the learned potential PET-MAD. The amorphous ones were 5 from NEP89. VASP, in r²SCAN+rVV10 without spin, then relaxed each glass's atoms at 0 K. Springs hindered gas molecules from forming while it was hot. The density is an input. So fast a quench leaves far more dangling bonds than a real film has, and the composition may really crystallise or unmix.", "remarks": ["Some of these results are doubtful; see the notes after them."], "cells": 5, "density": {"method": "It's an input.", "g_per_cm3": 2.66}, "pressure": {"method": "The static pressure at that density, in r²SCAN+rVV10 by our DFT code.", "known_error": "It was within 1.5 GPa of VASP's in 19 films. It depends on the quench, and isn't a prediction of a deposited film's stress.", "caution": "Some of these results are doubtful; see the notes after them.", "gpa": 13.7, "notes_on_the_results": {"caution": ["At this density the quenched network is strongly compressed, so the values below aren't those of a film that is free of stress."]}}, "thermal_conductivity": {"method": "Calculated by the harmonic theory of Allen and Feldman, in r²SCAN+rVV10 without spin, by our plane-wave PAW DFT code. That relaxed each cell's atoms again at its volume, to 0.003 eV/Å, and found its force constants by perturbation theory, at 500 eV and the k-point (¼, ¼, ¼). They were interpolated to 4×4×4 wavevectors. The long-ranged forces of the Born charges are left out in every cell, and the levels there are smeared by 0.05 eV. A mode's diffusivity sums its couplings to the others by the heat flux, and we gave that sum's delta function a Gaussian's standard deviation of 2.8 to 3 meV, which is four spacings of the lower half of the modes. The modes have Bose–Einstein statistics, and the structure is frozen at every temperature. Anharmonicity, the long free paths of sound waves, any electrons' heat and a film's interfaces are left out.", "known_error": "It failed its check, and can read far too low. For 17 films of silicon nitride, silicon and carbon at room temperature, it gave a median 0.7 of the measured value, and 0.4 to 1.0 for eight in ten. It told them apart no better than one constant does. Hydrogenated silicon came out at a third of the measured value, and a bulk diamond-like carbon at under a tenth. Three carbon films read 0.8 to 1.5 at room temperature, and 0.4 to 0.9 at 100 K.", "numerical_tests": "In tests on ten networks' cells, more k-points moved the value at 300 K by 1% or less, and the Born charges' forces by up to 3%. Twice the atoms raised silicon's by 11%. VASP's force constants, with our own sum, agreed within about 1% in one cell.", "cautions": ["Some of these results are doubtful; see the notes after them."], "at_300_k_w_per_m_k": 1.87, "its_standard_error_over_the_cells": 0.04, "by_cell_at_300_k_w_per_m_k": {"1": 1.91, "2": 2.02, "3": 1.78, "4": 1.78, "5": 1.86}, "thermal_diffusivity_at_300_k_mm2_per_s": 0.966, "by_temperature_w_per_m_k": {"100 K": 0.429, "150 K": 0.812, "200 K": 1.2, "250 K": 1.56, "300 K": 1.87, "400 K": 2.35, "500 K": 2.68, "600 K": 2.91}, "notes_on_the_results": {"cautions": ["In every cell, halving or doubling the Gaussian changes the value at 300 K by 11 to 14%.", "In every cell, halving or doubling the Gaussian changes the value at 100 K by 33 to 40%.", "Cell 5: Its response to a field was very uneven, or off by over 10% by the program's estimate, so it was run again without the field."]}}, "minimum_thermal_conductivity": {"method": "Cahill and Pohl's formula, for comparison, with the speeds of sound from Voigt's averages of VASP's r²SCAN+rVV10 elastic constants. For those a learned potential proposed how the ions follow a strain.", "known_error": "For 17 films, the value at 300 K was a median 0.75 of the measured one, and 0.55 to 1.5 for eight in ten. It told them apart no better than one constant does.", "longitudinal_and_transverse_speeds_km_per_s": [14.2, 8.56], "at_300_k_w_per_m_k": 2.0, "at_high_temperature_w_per_m_k": 5.3}, "thermodynamics": {"method": "Our harmonic sums over the same r²SCAN+rVV10 modes of our DFT code, at constant volume.", "known_error": "They weren't checked against measurements. They leave out anharmonicity, expansion, the glass transition and the configurational entropy.", "heat_capacity_j_per_g_k": {"100 K": 0.0802, "150 K": 0.205, "200 K": 0.365, "250 K": 0.544, "300 K": 0.727, "400 K": 1.07, "500 K": 1.36, "600 K": 1.58}, "vibrational_entropy_at_300_k_j_per_k_and_mole_of_atoms": 3.64, "zero_point_energy_mev_per_atom": 207.0}, "vibrations": {"method": "Our sums over the same harmonic r²SCAN+rVV10 modes and Allen–Feldman diffusivities of our DFT code, with the cells pooled. A participation ratio is 1 where all atoms share a mode's energy equally.", "known_error": "They weren't checked against measurements. In four cells of various glasses, VASP's wavenumbers agreed within about 5 cm⁻¹ (root mean square). So small a cell describes the lowest band poorly, and overstates a localised mode's participation ratio.", "columns": ["per cent of the modes", "their mean diffusivity in mm²/s", "per cent of the conductivity at 300 K", "their mean participation ratio at Γ"], "by_wavenumber_per_cm": {"0 to 200": [1.1, 3.715, 14.8, 0.26], "200 to 400": [7.0, 1.41, 30.6, 0.42], "400 to 600": [12.1, 0.92, 26.0, 0.45], "600 to 800": [14.5, 0.761, 17.4, 0.44], "800 to 1000": [12.9, 0.6, 7.5, 0.4], "1000 to 1200": [15.3, 0.328, 2.8, 0.36], "1200 to 1400": [18.1, 0.152, 0.8, 0.27], "1400 to 1600": [9.0, 0.063, 0.1, 0.11], "1600 to 1800": [2.4, 0.011, 0.0, 0.04], "1800 to 2000": [0.2, 0.005, 0.0, 0.02], "2800 to 3000": [0.5, 0.002, 0.0, 0.01], "3000 to 3200": [4.1, 0.003, 0.0, 0.01], "3200 to 3400": [2.7, 0.002, 0.0, 0.01], "3400 to 3600": [0.1, 0.0, 0.0, 0.01]}}, "notes_on_the_results": {"remarks": ["1 of the 6 melts ended with crystallites or stacked layers, and is left out."]}, "run_times": ["r²SCAN+rVV10 relaxation, perturbation theory and Allen–Feldman sums in our DFT code, 5 runs (118 to 119 atoms): 329 to 397 s each on 16 vCPUs (AMD EPYC).", "r²SCAN+rVV10 relaxation, perturbation theory with a field and Allen–Feldman sums in our DFT code (118 atoms): 434 s on 16 vCPUs (AMD EPYC)."]}